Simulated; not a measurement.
{"formula": "La10US16", "space_group": "P-4", "property": "Bader charges", "method": {"name": "r²SCAN, with Bader's analysis of the density", "program": "our DFT code", "known_error": "In our tests on over 100 crystals, our DFT code's and VASP's mean charges of an element differed by 0.01 e in the median, and by about 0.3 e at most, in perchlorates, where our DFT code's match a calculation with all the electrons."}, "notes": ["A Bader charge is not an oxidation state: in a salt it's usually smaller, and in an alloy it also counts how the atoms share the space.", "Our own script averages the atoms' charges, and gives any maximum of the density on a bond between two like atoms of a non-metal or metalloid to those atoms.", "Electrons between the atoms, as in an electride, count as an atom's unless the density has a maximum there.", "The values leave out spin–orbit coupling.", "The remaining notes are on the crystal's structure and ground state.", "A partly filled 5f shell has several states in r²SCAN, and a calculation can end in one that is up to 0.1 eV per atom above the lowest, with another gap and another ranking of the magnetic orders. In our tests, r²SCAN's volumes for metals with moments on uranium ran from 4% too small to 7% too large.", "r²SCAN can give a metal moments that are too large, or that the real one lacks, and can choose the wrong order."], "caution": "The crystal's structure or ground state is in some doubt; see the notes after the results.", "values": {"mean_charges_e": {"La": 1.88, "U": 1.93, "S": -1.29}, "mean_basin_volumes_Å3": {"La": 20.7, "U": 21.1, "S": 27.4}}, "structure": {"cell": {"a": 8.758, "c": 8.722}, "sites": [["La", "2g", 0, 0.5, 0.2415], ["La", "4h", 0.1362, 0.2562, 0.6183], ["La", "4h", 0.2577, 0.6223, 0.8547], ["U", "1a", 0, 0, 0], ["S", "4h", 0.0628, 0.3179, 0.9422], ["S", "4h", 0.0728, 0.1745, 0.2975], ["S", "4h", 0.1679, 0.5777, 0.54], ["S", "4h", 0.3156, 0.5793, 0.1794]], "relaxed_in": "r²SCAN", "starting_structure": "a calculated one from the Materials Project"}, "ground_state": {"method": "r²SCAN", "program": "our DFT code", "energy_above_hull_meV_per_atom": 24, "magnetic_order": "ferromagnetic", "kind_of_order_is_decided_in_this_method": false}, "notes_on_the_results": {"notes": ["The remaining notes are on the crystal's structure and ground state.", "The ground state's moments on uranium are the spins alone, without the orbital moments that spin–orbit coupling brings. The real moments on uranium, and their order, may be quite different, and in many such metals they vanish.", "The magnetic order is undecided, since the lowest states are too close to rank with confidence.", "A distortion to a lower symmetry shifts atoms by up to 0.03 Å, which is averaged out in the structure that is given.", "The ground state's Fermi level lies about 0.3 eV above a gap of about 0.4 eV, with 1 electron between them for every 27 atoms. DFT can miss strong correlation in the 5f bands of uranium, so the real states at the Fermi level may be quite different."]}, "run_times": {"this_property": ["Our DFT code, r²SCAN single point with Bader charges (27 atoms, 128 k-points, spin-polarised): 5.0 min on 16 vCPUs (AMD EPYC)."]}}